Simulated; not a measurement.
{"formula": "Ba2TiS4", "space_group": "P2_1/m", "property": "refractive index and optical absorption", "method": {"name": "r²SCAN+rVV10 by independent particles, moved to HSE06's gap, without excitons, local fields, phonons or spin–orbit coupling", "program": "dft", "known_error": "In our tests on 54 crystals with direct gaps over 1.2 eV, it missed the refractive index measured below the gap by 3% on average, while Abbe numbers were about a quarter too high, and absorption near the edge was often only half the measured."}, "notes": ["The onsets share the error of HSE06's gap. In our tests on 150 semiconductors to which it gave 1 to 4 eV, HSE06 missed the measured gap by 0.3 eV on average, and was up to about 1 eV too narrow in ionic ones.", "Coordinates of k are in the reciprocal axes of the conventional cell.", "The remaining notes are on the crystal's structure and ground state.", "The gap in r²SCAN+rVV10 is typically 20 to 30% too narrow, by our tests."], "structure": {"cell": {"a": 6.809, "b": 6.763, "c": 8.972, "beta": 109.54}, "sites": [["Ba", "2e", 0.2054, 0.25, 0.0388], ["Ba", "2e", 0.299, 0.25, 0.5794], ["Ti", "2e", 0.791, 0.25, 0.2116], ["S", "2e", 0.5777, 0.25, 0.3582], ["S", "2e", 0.63, 0.25, 0.9462], ["S", "4f", -0.0097, 0.0059, 0.7241]], "relaxed_in": "r²SCAN+rVV10", "starting_structure": "a calculated one from the Alexandria database"}, "values": {"refractive_index_at_long_wavelengths": 2.29, "electronic_permittivity": 5.24, "refractive_index_at_589_nm": 2.43, "refractive_index_at_589_nm_by_polarisation": {"at 30° from c": 2.42, "at 10° from a": 2.43, "along b": 2.44}, "birefringence_at_long_wavelengths": 0.011, "birefringence_at_589_nm": 0.026, "abbe_number": 12, "onset_of_direct_absorption_at_1_per_μm_eV": 3.42, "onset_above_band_gap_eV": 0.12, "onset_of_direct_absorption_at_10_per_μm_eV": 3.61, "direct_absorption_at_589_nm_per_μm": 0, "efficiency_of_an_ideal_solar_cell_0.5_μm_thick_by_direct_absorption_percent": 1.7}, "ground_state": {"method": "r²SCAN+rVV10", "program": "dft", "energy_above_hull_meV_per_atom": 0, "magnetic_order": "none"}, "notes_on_the_results": {"notes": ["Every transition is moved up by 0.66 eV, which makes the least direct gap 3.32 eV, as in HSE06. The band gap in HSE06 is 3.30 eV, and without phonons nothing is absorbed between the two.", "The transition across r²SCAN+rVV10's least direct gap, at a point near k = (0.32, 0, 0.06), is weak: its Kane energy 2|p|²/m is 0.08 eV, as a mean over polarisations. The first transition at that point whose mean Kane energy is 1 eV or more lies 0.70 eV higher.", "Some polarisation reaches 1 per μm at 3.37 eV, and at 3.63 eV all of them do, a spread of 0.26 eV. The first polarisation lies along b and the last at 50° from a, 90° apart.", "Up to 10 eV, the mean ε₂, smoothed, has peaks of 7.4 at 4.3 eV and 6.3 at 8.0 eV."]}, "run_times": {"this_property": ["HSE06 single point with band energies (14 atoms, 24 k-points, bands at 7 k-points): 17 s on 16 vCPUs (AMD EPYC).", "r²SCAN+rVV10 single point with independent-particle optics, 2 runs (14 atoms, 48 k-points): 48 s (1 k-point for the optics, 60 empty bands) and 12 min (100 empty bands) on 4 vCPUs (AMD EPYC).", "Together these used 57 vCPU-minutes."]}}